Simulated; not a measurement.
{"molecule": "MoH2Cl3", "what": "How trichlorodihydridomolybdenum ionises, takes up an electron and breaks into ions, in the gas", "formula": "H2Cl3Mo", "about": "Each species is calculated as one molecule in vacuum, in its lowest form found. Molecules are chosen to fill series, and some have never been made.", "series": ["The ions of MH2Cl3, in the gas", "The ions of MoCl3X2, in the gas", "The ions of MoHₙCl3, in the gas", "The ions of MoH₅₋ₙClₙ, in the gas", "The ions of MoH2Clₙ, in the gas", "Ions by the loss of H from MH2Cl3, in the gas", "Ions by the loss of X from MoCl3X2, in the gas", "Ions by the loss of H from MoH₅₋ₙClₙ, in the gas", "Ions by the loss of H from MoH2Clₙ, in the gas", "Ions by the loss of Cl from MH2Cl3, in the gas", "Ions by the loss of Cl from MoCl3X2, in the gas", "Ions by the loss of Cl from MoHₙCl3, in the gas", "Ions by the loss of Cl from MoH₅₋ₙClₙ, in the gas", "Ions by the loss of Cl from MoH2Clₙ, in the gas"], "method": {"program": "PySCF 2.15.1, with density fitting. Our own code converges most of its orbitals, by direct minimisation, moves the atoms, and does some of its sums in a faster order.", "structures": "Relaxed in ωB97X-D3(BJ) and def2-TZVP (def2-SVP on C and H past 12 atoms), with core potentials beyond Kr, and with diffuse s and p functions for an anion. Differences of its forces gave the harmonic vibrations. Hirshfeld's charges and spins rest on spherical, spin-restricted Hartree–Fock atoms in their ground configurations, with fractional fillings.", "search": "A neutral's shapes, conformers and spins were searched with the learned potential OrbMol-v2, and then with DFT. Each ion was relaxed in its likely spins, first in def2-SVP, from the neutral's structure, from forms that the potential proposed and, with up to 8 atoms, from stretched and bent ones. It's the lowest form that any start reached, even if its bonds changed. Other isomers weren't searched for, and may lie lower.", "energies": "Differences of single points on those structures, with all electrons and scalar relativity (X2C), in x2c-TZVPPall with diffuse s, p and d functions (on H, x2c-TZVPall with a diffuse s). Each electronic state is the lowest found in ωB97X-D3(BJ), and the other methods start from it. Open shells are unrestricted, and so is a singlet where that was found to lower it. The main method is ωB97M-V, whose VV10 term is added after convergence, and B2GP-PLYP is a double hybrid. Each species has the spin that is lowest in ωB97M-V, unless all three other functionals put another lower. PBE0, and r²SCAN more so, tend to spread a hole or an extra electron too widely, which makes such ions too stable. An anion counts only if it holds its electron, in ωB97M-V and at its own structure, since the energy of one that doesn't depends on the basis.", "CCSD(T)": "On BHandHLYP's determinant of the same state, in x2c-QZVPPall with diffuse s to f functions (on H, x2c-TZVPPall with diffuse s and p). The empty orbitals are cut to the natural ones with fillings over about 10⁻⁴, and MP2 adds the rest. The valence is correlated, with the outer core of groups 1 to 12 and the filled d shell of groups 13 and 14. It isn't extrapolated to a complete basis.", "shared_terms": "Every method's value includes the same spin–orbit shift, from two-component X2C with Boettger's screening, in a split-valence basis, with 30% exact and 70% non-collinear Slater exchange, whose spin part is scaled where a transition metal's spin would otherwise change. In tests that scaling itself lowered a state by up to 0.14 eV (2% of an ionisation energy), and which states had it isn't recorded. The shift can also miss much of a degenerate level's lowering, which matters most in small radicals of heavy metals. Adiabatic values and thresholds are for 0 K, with the same unscaled zero-point energies. Vertical ones have none. An affinity is positive where the anion lies below the neutral.", "neutrals_whose_search_was_refined_in_PBE0-D3(BJ)_in_dft": ["MoHCl3"]}, "checks_against_measurements": ["On 24 measured vertical ionisation energies of transition metals' compounds (d⁰ and d¹⁰ halides and oxides, metallocenes and two carbonyls), ωB97M-V is off by a mean of 0.22 eV (2.3%), which passes the limit of 5% that was set beforehand, as do its trends. It had no case like this one, so this counts as unchecked.", "On 23 measured adiabatic ionisation energies of transition metals' compounds (small oxides, carbonyls, Cp compounds and three monofluorides), ωB97M-V is off by a mean of 0.22 eV (2.9%), which passes the limit of 5% that was set beforehand, as do its trends. It had no case like this one, so this counts as unchecked.", "On 36 measured adiabatic electron affinities of transition metals' compounds (mostly oxides and carbonyls, with only two halides), ωB97M-V is off by a mean of 0.20 eV (9.8%), which passes the limit of 12% that was set beforehand, as do its trends. It had no case like this one, so this counts as unchecked.", "On 14 measured vertical detachment energies (two thirds of them of metal halides' closed-shell anions), ωB97M-V is off by a mean of 0.13 eV (2.7%), but that is too few to judge. It gave no value for 1 more. Its mean signed error is -2.0%, and its largest is 0.22 eV. Its differences between related molecules are 17% off, and 5 of the 5 that are clearly not zero have the right sign. The other methods' mean errors are PBE0-D3(BJ) 11.1% on 14, r²SCAN-D4 15.0% on 14, B2GP-PLYP-D3(BJ) 5.4% on 14, CCSD(T) 1.2% on 14.", "On 16 measured thresholds of dissociative ionisation (of halomethanes, three hydrides and three carbonyls), ωB97M-V is off by a mean of 0.25 eV (2.1%), which passes the limit of 3% that was set beforehand, as do its trends. It had no case like this one, so this counts as unchecked.", "Vertical affinities and the other thresholds have no check of their own."], "check_of_the_search": "120 of these molecules, of up to 25 atoms, were drawn at random and calculated again from other starts, with twice the search. Of 63 main-group ones, 59 kept their ionisation energies and adiabatic affinity within 0.05 eV (about 0.5% of an ionisation energy), and in 1 a value changed by over 0.2 eV or only one search found the ion. Of 57 with a transition metal, 54 kept their ionisation energies and adiabatic affinity within 0.05 eV (about 0.5% of an ionisation energy), and in none a value changed by over 0.2 eV or only one search found the ion.", "check_in_a_second_code": "Psi4 1.11 repeated ωB97M-V's single points for 56 small molecules drawn at random, from its own first guess and with no search for the electronic state. Of 99 adiabatic ionisation energies and affinities, 88 agree within 0.02 eV (about 0.2% of an ionisation energy, or 1% of an affinity), and 9 differ by over 0.1 eV. In 8 of those Psi4's total energies are the higher, as they would be if it stopped in a higher state. The median difference is 0.3 meV. ", "doubts": ["Some of these results are doubtful; see the notes after them."], "ionisation": {"vertical_ionisation_energy": {"eV": {"ωB97M-V": 9.14, "PBE0-D3(BJ)": 9.01, "r²SCAN-D4": 8.78, "B2GP-PLYP-D3(BJ)": 8.81, "CCSD(T)": 8.93}, "agreement": "They agree on its sign, and span 0.36 eV (4% of ωB97M-V's).", "of_which_eV": {"spin–orbit": 0.0}}, "adiabatic_ionisation_energy": {"the_ion_is": "rearranged", "eV": {"ωB97M-V": 8.44, "PBE0-D3(BJ)": 8.36, "r²SCAN-D4": 8.33, "B2GP-PLYP-D3(BJ)": 8.35, "CCSD(T)": 8.47}, "agreement": "They agree on its sign, and span 0.14 eV (2% of ωB97M-V's).", "of_which_eV": {"zero-point": 0.05, "spin–orbit": 0.0}}, "the_ion's_relaxation_from_the_neutral's_structure_in_ωB97M-V_eV": -0.75, "the_orbital_that_is_emptied_in_ωB97M-V": {"percent_on": {"Mo 4d": 71, "Cl 3p": 27}, "rms_radius_Å": 1.6, "without_that_electron_it_is_a": "singlet"}, "notes": ["MoH2Cl3⁺ has 1 new H–H contact at a bonding distance (0.80 Å).", "A spectrum is unlikely to show the adiabatic value, since that form is so unlike the neutral, and a barrier may lie between them."]}, "attachment": {"vertical_electron_affinity": {"eV": {"ωB97M-V": 2.04, "PBE0-D3(BJ)": 1.87, "r²SCAN-D4": 1.69, "B2GP-PLYP-D3(BJ)": 1.85, "CCSD(T)": 1.95}, "agreement": "They agree on its sign, and span 0.35 eV (17% of ωB97M-V's).", "of_which_eV": {"spin–orbit": 0.01}}, "adiabatic_electron_affinity": {"eV": {"ωB97M-V": 2.7, "PBE0-D3(BJ)": 2.56, "r²SCAN-D4": 2.51, "B2GP-PLYP-D3(BJ)": 2.54, "CCSD(T)": 2.65}, "agreement": "They agree on its sign, and span 0.19 eV (7% of ωB97M-V's).", "of_which_eV": {"zero-point": 0.02, "spin–orbit": 0.0}}, "anion's_vertical_detachment_energy": {"eV": {"ωB97M-V": 3.43, "PBE0-D3(BJ)": 3.3, "r²SCAN-D4": 3.12, "B2GP-PLYP-D3(BJ)": 3.22, "CCSD(T)": 3.31}, "agreement": "They agree on its sign, and span 0.31 eV (9% of ωB97M-V's).", "of_which_eV": {"spin–orbit": 0.0}}, "the_ion's_relaxation_from_the_neutral's_structure_in_ωB97M-V_eV": -0.65, "the_extra_electron's_orbital_in_the_relaxed_anion_in_ωB97M-V": {"percent_on": {"Mo 4d": 70, "Cl 3p": 24}, "rms_radius_Å": 1.6, "without_that_electron_it_is_a": "doublet"}}, "breaking": {"a_threshold_is": "The least energy that an electron has to bring, for two parts at rest in their lowest forms. An ion can appear later than that, since no barrier or rate of breaking is calculated, and attachment happens only at the molecule's resonances, which aren't calculated either. A negative threshold means that the step gives out energy. To break a bond into neutrals or an ion pair, an electron usually has to excite the molecule first, which can take several eV more than the energy given. Only the breaks that are listed were calculated, and another, such as one within a ligand or the loss of H2 or HX, may need less.", "breaks": [{"parts": [{"species": "MoHCl3", "name": "trichlorohydridomolybdenum", "spins": {"MoHCl3": "triplet", "MoHCl3⁺": "doublet", "MoHCl3⁻": "quartet"}, "in_ωB97M-V_eV": {"adiabatic ionisation energy": 9.02, "adiabatic electron affinity": 2.57}}, {"species": "H", "name": "hydrogen atom", "spins": {"H": "doublet", "H⁺": "singlet", "H⁻": "singlet"}, "in_ωB97M-V_eV": {"adiabatic ionisation energy": 13.45, "adiabatic electron affinity": 0.76}}], "thresholds": [{"bond dissociation energy at 0 K": "MoH2Cl3 → MoHCl3 + H", "eV": {"ωB97M-V": 1.87, "PBE0-D3(BJ)": 1.83, "r²SCAN-D4": 1.89, "B2GP-PLYP-D3(BJ)": 1.86, "CCSD(T)": 1.92}, "agreement": "They agree on its sign, and span 0.09 eV (5% of ωB97M-V's).", "of_which_eV": {"zero-point": -0.19, "spin–orbit": 0.0}}, {"dissociative ionisation": "e⁻ + MoH2Cl3 → MoHCl3⁺ + H + 2 e⁻", "eV": {"ωB97M-V": 10.9, "PBE0-D3(BJ)": 10.73, "r²SCAN-D4": 10.64, "B2GP-PLYP-D3(BJ)": 10.61, "CCSD(T)": 10.8}, "agreement": "They agree on its sign, and span 0.29 eV (3% of ωB97M-V's).", "of_which_eV": {"zero-point": -0.18, "spin–orbit": -0.01}, "dissociation_energy_of_MoH2Cl3⁺_into_these_in_ωB97M-V_eV": 2.46}, {"dissociative ionisation": "e⁻ + MoH2Cl3 → MoHCl3 + H⁺ + 2 e⁻", "eV": {"ωB97M-V": 15.32, "PBE0-D3(BJ)": 15.47, "r²SCAN-D4": 15.5, "B2GP-PLYP-D3(BJ)": 15.44, "CCSD(T)": 15.52}, "agreement": "They agree on its sign, and span 0.20 eV (1% of ωB97M-V's).", "of_which_eV": {"zero-point": -0.19, "spin–orbit": 0.0}, "dissociation_energy_of_MoH2Cl3⁺_into_these_in_ωB97M-V_eV": 6.88}, {"dissociative attachment": "e⁻ + MoH2Cl3 → MoHCl3⁻ + H", "eV": {"ωB97M-V": -0.7, "PBE0-D3(BJ)": -0.58, "r²SCAN-D4": -0.39, "B2GP-PLYP-D3(BJ)": -0.51, "CCSD(T)": -0.56}, "agreement": "They agree on its sign, and span 0.31 eV (44% of ωB97M-V's).", "of_which_eV": {"zero-point": -0.24, "spin–orbit": 0.0}, "dissociation_energy_of_MoH2Cl3⁻_into_these_in_ωB97M-V_eV": 2.0}, {"dissociative attachment": "e⁻ + MoH2Cl3 → MoHCl3 + H⁻", "eV": {"ωB97M-V": 1.11, "PBE0-D3(BJ)": 1.24, "r²SCAN-D4": 1.21, "B2GP-PLYP-D3(BJ)": 1.35, "CCSD(T)": 1.2}, "agreement": "They agree on its sign, and span 0.24 eV (22% of ωB97M-V's).", "of_which_eV": {"zero-point": -0.19, "spin–orbit": 0.0}, "dissociation_energy_of_MoH2Cl3⁻_into_these_in_ωB97M-V_eV": 3.81}, {"ion pair": "e⁻ + MoH2Cl3 → MoHCl3⁺ + H⁻ + e⁻", "eV": {"ωB97M-V": 10.13, "PBE0-D3(BJ)": 10.15, "r²SCAN-D4": 9.97, "B2GP-PLYP-D3(BJ)": 10.1, "CCSD(T)": 10.08}, "agreement": "They agree on its sign, and span 0.18 eV (2% of ωB97M-V's).", "of_which_eV": {"zero-point": -0.18, "spin–orbit": -0.01}}]}, {"parts": [{"species": "MoH2Cl2", "name": "dichlorodihydridomolybdenum", "spins": {"MoH2Cl2": "triplet", "MoH2Cl2⁺": "quartet", "MoH2Cl2⁻": "quartet"}, "in_ωB97M-V_eV": {"adiabatic ionisation energy, to MoH2Cl2⁺ (rearranged)": 8.72, "adiabatic electron affinity": 2.47}, "notes": ["MoH2Cl2⁺ has 1 new H–H contact at a bonding distance (0.79 Å).", "In the search's def2-SVP, the lowest form with the neutral's bonds is a doublet 0.2 eV higher, which may not be a minimum."]}, {"species": "Cl", "name": "chlorine atom", "spins": {"Cl": "doublet", "Cl⁺": "triplet", "Cl⁻": "singlet"}, "in_ωB97M-V_eV": {"adiabatic ionisation energy": 12.99, "adiabatic electron affinity": 3.59}}], "thresholds": [{"bond dissociation energy at 0 K": "MoH2Cl3 → MoH2Cl2 + Cl", "eV": {"ωB97M-V": 3.22, "PBE0-D3(BJ)": 3.31, "r²SCAN-D4": 3.39, "B2GP-PLYP-D3(BJ)": 3.35, "CCSD(T)": 3.3}, "agreement": "They agree on its sign, and span 0.17 eV (5% of ωB97M-V's).", "of_which_eV": {"zero-point": -0.07, "spin–orbit": -0.04}}, {"dissociative ionisation": "e⁻ + MoH2Cl3 → MoH2Cl2⁺ (rearranged) + Cl + 2 e⁻", "eV": {"ωB97M-V": 11.94, "PBE0-D3(BJ)": 11.97, "r²SCAN-D4": 12.16, "B2GP-PLYP-D3(BJ)": 12.03, "CCSD(T)": 12.05}, "agreement": "They agree on its sign, and span 0.22 eV (2% of ωB97M-V's).", "of_which_eV": {"zero-point": -0.02, "spin–orbit": -0.04}, "dissociation_energy_of_MoH2Cl3⁺_into_these_in_ωB97M-V_eV": 3.5}, {"dissociative ionisation": "e⁻ + MoH2Cl3 → MoH2Cl2 + Cl⁺ + 2 e⁻", "eV": {"ωB97M-V": 16.2, "PBE0-D3(BJ)": 16.28, "r²SCAN-D4": 16.41, "B2GP-PLYP-D3(BJ)": 16.24, "CCSD(T)": 16.2}, "agreement": "They agree on its sign, and span 0.21 eV (1% of ωB97M-V's).", "of_which_eV": {"zero-point": -0.07, "spin–orbit": -0.01}, "dissociation_energy_of_MoH2Cl3⁺_into_these_in_ωB97M-V_eV": 7.76}, {"dissociative attachment": "e⁻ + MoH2Cl3 → MoH2Cl2⁻ + Cl", "eV": {"ωB97M-V": 0.74, "PBE0-D3(BJ)": 0.94, "r²SCAN-D4": 1.11, "B2GP-PLYP-D3(BJ)": 1.01, "CCSD(T)": 0.84}, "agreement": "They agree on its sign, and span 0.37 eV (50% of ωB97M-V's).", "of_which_eV": {"zero-point": -0.13, "spin–orbit": -0.04}, "dissociation_energy_of_MoH2Cl3⁻_into_these_in_ωB97M-V_eV": 3.45}, {"dissociative attachment": "e⁻ + MoH2Cl3 → MoH2Cl2 + Cl⁻", "eV": {"ωB97M-V": -0.37, "PBE0-D3(BJ)": -0.21, "r²SCAN-D4": -0.19, "B2GP-PLYP-D3(BJ)": -0.15, "CCSD(T)": -0.22}, "agreement": "They agree on its sign, and span 0.22 eV (59% of ωB97M-V's).", "of_which_eV": {"zero-point": -0.07, "spin–orbit": 0.0}, "dissociation_energy_of_MoH2Cl3⁻_into_these_in_ωB97M-V_eV": 2.34}, {"ion pair": "e⁻ + MoH2Cl3 → MoH2Cl2⁺ (rearranged) + Cl⁻ + e⁻", "eV": {"ωB97M-V": 8.35, "PBE0-D3(BJ)": 8.45, "r²SCAN-D4": 8.59, "B2GP-PLYP-D3(BJ)": 8.53, "CCSD(T)": 8.53}, "agreement": "They agree on its sign, and span 0.24 eV (3% of ωB97M-V's).", "of_which_eV": {"zero-point": -0.02, "spin–orbit": 0.0}}]}], "notes": ["In ωB97M-V the lowest dissociative ionisation here is e⁻ + MoH2Cl3 → MoHCl3⁺ + H + 2 e⁻, at 10.90 eV. It's the lowest in the other methods too.", "In ωB97M-V the lowest dissociative attachment here is e⁻ + MoH2Cl3 → MoHCl3⁻ + H, at -0.70 eV. It's the lowest in the other methods too."]}, "structures": [{"species": "MoH2Cl3", "spin": "doublet", "⟨S²⟩_in_ωB97M-V": 0.76, "starts_relaxed": {"by the learned potential": 16, "by DFT": 5}, "in_ωB97X-D3(BJ)": {"parts": [{"part": "Mo", "count": 1, "Hirshfeld_charge_e": 0.56, "Hirshfeld_spin": 0.82}, {"part": "H", "count": 2, "distances_Å": {"Mo–H": 1.633}, "Hirshfeld_charge_e": -0.02, "Hirshfeld_spin": 0.01}, {"part": "Cl", "count": 2, "distances_Å": {"Mo–Cl": 2.226}, "Hirshfeld_charge_e": -0.15, "Hirshfeld_spin": 0.08}, {"part": "Cl", "count": 1, "distances_Å": {"Mo–Cl": 2.259}, "Hirshfeld_charge_e": -0.2, "Hirshfeld_spin": 0.0}], "angles_degrees": {"Cl–Mo–Cl": [114, 120], "Cl–Mo–H": [79, 88, 90, 110, 112, 126], "H–Mo–H": [48]}, "zero_point_energy_eV": 0.482, "harmonic_wavenumbers_cm⁻¹": "58 97 118 179 398 444 476 546 569 638 2104 2143", "atoms_Å": "Mo 0.000 0.000 0.000; H -0.826 -0.440 -1.338; H 0.439 -0.838 -1.339; Cl 1.635 1.441 -0.453; Cl -1.998 0.986 0.372; Cl 0.393 -1.789 1.258"}}, {"species": "MoH2Cl3⁺", "spin": "triplet", "⟨S²⟩_in_ωB97M-V": 2.01, "spins_relaxed": ["singlet", "triplet"], "electronic_energies_of_other_low_spins_over_this_one_eV": {"singlet": {"ωB97M-V": 0.3, "PBE0-D3(BJ)": 0.3, "r²SCAN-D4": 0.29, "B2GP-PLYP-D3(BJ)": 0.3, "note": "This is a mixture of spins (⟨S²⟩ is 0.93 in ωB97M-V), so the pure singlet's gap may differ much. It's probably about twice as large."}}, "starts_relaxed": {"by the learned potential": 44, "by DFT": 19}, "in_ωB97X-D3(BJ)": {"parts": [{"part": "Mo", "count": 1, "Hirshfeld_charge_e": 0.78, "Hirshfeld_spin": 1.47}, {"part": "H", "count": 2, "distances_Å": {"Mo–H": 1.919}, "Hirshfeld_charge_e": 0.1, "Hirshfeld_spin": 0.03}, {"part": "Cl", "count": 3, "distances_Å": {"Mo–Cl": 2.177}, "Hirshfeld_charge_e": 0.01, "Hirshfeld_spin": 0.15}], "angles_degrees": {"Cl–Mo–Cl": [118, 119], "Cl–Mo–H": [83, 90, 93, 103, 105, 107], "H–Mo–H": [24]}, "zero_point_energy_eV": 0.53, "harmonic_wavenumbers_cm⁻¹": "79 98 114 136 275 285 451 515 515 993 1395 3698", "atoms_Å": "Mo 0.000 0.000 0.000; H -0.484 -0.587 -1.761; H 0.193 -0.985 -1.636; Cl 1.764 1.219 -0.375; Cl -1.964 0.949 -0.055; Cl 0.261 -1.840 1.136"}}, {"species": "MoH2Cl3⁻", "spin": "triplet", "⟨S²⟩_in_ωB97M-V": 2.01, "spins_relaxed": ["singlet", "triplet"], "electronic_energies_of_other_low_spins_over_this_one_eV": {"singlet": {"ωB97M-V": 0.26, "PBE0-D3(BJ)": 0.31, "r²SCAN-D4": 0.37, "B2GP-PLYP-D3(BJ)": 0.31, "note": "This is a mixture of spins (⟨S²⟩ is 0.76 in ωB97M-V), so the pure singlet's gap may differ much."}}, "starts_relaxed": {"by the learned potential": 44, "by DFT": 18}, "in_ωB97X-D3(BJ)": {"parts": [{"part": "Mo", "count": 1, "Hirshfeld_charge_e": 0.36, "Hirshfeld_spin": 1.7}, {"part": "H", "count": 2, "distances_Å": {"Mo–H": 1.658}, "Hirshfeld_charge_e": -0.12, "Hirshfeld_spin": 0.0}, {"part": "Cl", "count": 1, "distances_Å": {"Mo–Cl": 2.32}, "Hirshfeld_charge_e": -0.34, "Hirshfeld_spin": 0.1}, {"part": "Cl", "count": 1, "distances_Å": {"Mo–Cl": 2.395}, "Hirshfeld_charge_e": -0.41, "Hirshfeld_spin": 0.08}, {"part": "Cl", "count": 1, "distances_Å": {"Mo–Cl": 2.337}, "Hirshfeld_charge_e": -0.36, "Hirshfeld_spin": 0.1}], "angles_degrees": {"Cl–Mo–Cl": [93, 122, 126], "Cl–Mo–H": [83, 84, 87, 107, 119, 142], "H–Mo–H": [65]}, "zero_point_energy_eV": 0.463, "harmonic_wavenumbers_cm⁻¹": "40 64 128 262 328 333 380 448 646 859 1962 2023", "atoms_Å": "Mo 0.000 0.000 0.000; H -0.834 -0.252 -1.410; H 0.691 -1.117 -1.020; Cl 1.794 1.387 -0.492; Cl -2.119 0.717 0.855; Cl 0.160 -1.740 1.551"}}], "notes_on_the_results": {"doubts": ["The methods disagree on the spin of MoH2Cl2⁺: the doublet is lower in r²SCAN-D4, by up to 0.07 eV. The relaxed MoH2Cl2⁺ is taken as the quartet in every method.", "In ωB97M-V, MoH2Cl3⁻ at the neutral's structure is a mixture of spins (⟨S²⟩ is 0.27, against 0.00 for a pure singlet), and no energy is corrected for that."]}, "run_times": ["search over shapes, conformers and spins, with the learned potential OrbMol-v2, 2 runs (5 to 6 atoms): 11 to 15 s each on 4 vCPUs (Intel Xeon).", "ωB97X-D3(BJ) relaxations of a neutral species, with its vibrations, and its single points in four functionals and with spin–orbit coupling, and its ions at that structure, its Hartree–Fock orbitals and its dipole in small fields, in PySCF, 5 runs (1 to 6 atoms): 6 to 1,550 s each on 4 vCPUs (AMD EPYC).", "CCSD(T) in a quadruple-zeta basis, in PySCF, 12 runs (5 to 6 atoms): 247 to 1,783 s each on 16 vCPUs (AMD EPYC, Intel Xeon).", "search over the ions' shapes, conformers and spins, with the learned potential OrbMol-v2, 3 runs (5 to 6 atoms): 27 to 35 s each on 4 vCPUs (AMD EPYC, Intel Xeon).", "ωB97X-D3(BJ) relaxations of a cation, with its vibrations, and its single points in four functionals and with spin–orbit coupling, in PySCF, 5 runs (1 to 6 atoms): 4 to 1,352 s each on 4 vCPUs (AMD EPYC, Intel Xeon).", "ωB97X-D3(BJ) relaxations of an anion, with its vibrations, and its single points in four functionals and with spin–orbit coupling, in PySCF, 5 runs (1 to 6 atoms): 4 to 2,026 s each on 4 vCPUs (AMD EPYC, Intel Xeon).", "CCSD(T) in a quadruple-zeta basis, in PySCF, 6 runs (1 atoms): 4 to 10 s each on 4 vCPUs (AMD EPYC).", "CCSD(T) in a quadruple-zeta basis, in PySCF, 6 runs (5 atoms): 315 to 847 s each on 8 vCPUs (AMD EPYC, Intel Xeon).", "a repeat of two charges' ωB97M-V single points, for the orbital between them, in PySCF (6 atoms): 193 s on 4 vCPUs (Intel Xeon)."]}